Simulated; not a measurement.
{"formula": "K2Pa2NpSe6", "space_group": "C2/m", "property": "electric field gradients and quadrupole couplings", "method": {"name": "r²SCAN+rVV10", "program": "dft", "known_error": "In our tests on 74 crystals, none a known magnet or with a U, 83 quadrupole couplings lay typically 10% from the measured ones, but small ones can be far off, and in four salts with nearly degenerate d orbitals Fe's Mössbauer splittings were mostly 1.6 to 3 times too large."}, "notes": ["The gradients are for atoms at rest. Vzz is the tensor's principal value of largest size. A coupling is the size of eQVzz/h, for the isotope's tabulated quadrupole moment Q (Stone, IAEA, INDC(NDS)-0833, 2021). A site's number counts its element's sites in the structure's order.", "Spin–orbit coupling is left out, which can move the gradients at and beside Pa and Np. In our tests it moved some heavy elements' by next to nothing, and Bi's in Bi₂Se₃ by over half.", "The gradients are those of the magnetic state, whose order, uneven filling of the orbitals or slight distortion can give a site a gradient or an asymmetry that the structure's symmetry forbids. Where it makes a site's atoms differ, the largest is given. An NQR line leaves out the hyperfine field of that order, which would split it.", "The remaining notes are on the crystal's structure and ground state.", "Few compounds of Pa have been made, so a missing competing phase is likelier than usual.", "A partly filled 5f shell has several states in r²SCAN, and a calculation can end in one that is up to 0.1 eV per atom above the lowest, with another gap and another ranking of the magnetic orders.", "The ground state's moments on protactinium and neptunium are the spins alone, without the orbital moments that spin–orbit coupling brings. The real moments on protactinium and neptunium, and their order, may be quite different, or they may vanish.", "r²SCAN puts the filled 5f levels of protactinium and neptunium too high and the empty ones too low, so the real gap may be much wider than r²SCAN's.", "With spin–orbit coupling a gap in r²SCAN+rVV10 is usually too narrow, so it needn't be nearer the real one than the gap without.", "r²SCAN+rVV10 can choose the wrong magnetic order, or give one to a crystal that really has none."], "caution": "The crystal's structure or ground state is in some doubt; see the notes after the results.", "structure": {"cell": {"a": 7.365, "b": 12.64, "c": 8.03, "beta": 107.21}, "sites": [["K", "4g", 0, 0.167, 0], ["Pa", "4h", 0, 0.3387, 0.5], ["Np", "2c", 0, 0, 0.5], ["Se", "4i", 0.2632, 0, 0.2868], ["Se", "8j", 0.2351, 0.1708, 0.7058]], "relaxed_in": "r²SCAN+rVV10", "starting_structure": "a calculated one from the Alexandria database"}, "values": {"sites": {"K": {"Vzz_1e21_V_per_m2": -1.14, "asymmetry": 0.06, "Vzz_axis": "at 44° to its shortest bond (to Se)", "isotope": "39K", "quadrupole_coupling_size_MHz": 1.67, "highest_NQR_line_MHz": 0.833}, "Pa": {"Vzz_1e21_V_per_m2": null}, "Np": {"Vzz_1e21_V_per_m2": null}, "Se1": {"Vzz_1e21_V_per_m2": 1.95, "asymmetry": 0.18}, "Se2": {"Vzz_1e21_V_per_m2": 1.53, "asymmetry": 0.55}}}, "ground_state": {"method": "r²SCAN+rVV10", "program": "dft", "energy_above_hull_meV_per_atom": 53, "magnetic_order": "antiferromagnetic", "kind_of_order_is_decided_in_this_method": false}, "notes_on_the_results": {"notes": ["In 10²¹ V/m², Vzz comes out as +13.3 (asymmetry 0.06) at Pa and +13.8 (asymmetry 0.27) at Np. That isn't given as a value, since the f shell may be partly filled, and this calculation can't be relied on for which of its orbitals are filled.", "The remaining notes are on the crystal's structure and ground state.", "The magnetic order is undecided, since the lowest states are too close to rank with confidence."]}, "run_times": {"this_property": ["r²SCAN+rVV10 single point with electric field gradients (22 atoms, 54 k-points, spin-polarised): 4.1 min on 16 vCPUs (AMD EPYC)."]}}